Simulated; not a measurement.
{"series": "Capture at the (0/-1) level of Al on an anion's site, in several hosts", "what_changes": "the host", "about": "These values are gathered from the members' own records, and the series may have further members that aren't given here. A pair of members is compared in the methods that have both. The methods disagree on it if two put it in opposite orders, each by more than any stated margin, and it's otherwise too close to tell if one is within that margin. Signs are counted likewise. A percentage is null where the mean size is within the margin. Agreement between methods doesn't show that they're right.", "quantities": [{"quantity": "the level above the valence band, in eV", "methods_and_checks": ["DFT, in supercells of 120 to 224 sites, with the screened hybrid HSE06, r²SCAN with 1/ε∞ of exact exchange (DD-r²SCAN), the middle-range hybrid HISS and plain r²SCAN. Each has its own band edges and its own curves, along the line between the two charges' minima. A small v is a vacancy. HSE06's levels passed their lab check, missing 55 measured ones, mostly in Si, Ge and GaN, by 0.13 eV on average (10% of the gap), while HISS's and r²SCAN's failed it. HSE06's differences within a host missed by 0.14 eV, nearly their own mean size, its only three in oxides were about 0.4 eV too shallow, and no gate oxide or silicon nitride was checked."], "members": [{"member": "Al_As in zinc-blende AlAs", "HSE06": 1.15, "DD-r²SCAN": 1.28, "HISS": 1.37, "r²SCAN": 0.97}, {"member": "Al_N in wurtzite AlN", "HSE06": 4.01, "DD-r²SCAN": 4.59, "HISS": 4.57, "r²SCAN": 3.49}], "agreement": {"margin": 0.03, "all methods": {"on_each_member's_sign": {"agree": 2, "disagree": 0}, "on_each_pair's_order": {"agree": 1, "disagree": 0}}, "DD-r²SCAN against HSE06": {"on_each_member's_sign": {"agree": 2, "disagree": 0}, "on_each_pair's_order": {"agree": 1, "disagree": 0}, "mean_difference": 0.355, "mean_absolute_difference_as_percent_of_the_mean_size": 13.8, "mean_absolute_difference_in_changes_between_members_as_percent_of_their_mean_size": 15.7}, "HISS against HSE06": {"on_each_member's_sign": {"agree": 2, "disagree": 0}, "on_each_pair's_order": {"agree": 1, "disagree": 0}, "mean_absolute_difference_as_percent_of_the_mean_size": 15.1, "mean_absolute_difference_in_changes_between_members_as_percent_of_their_mean_size": 11.9}, "r²SCAN against HSE06": {"on_each_member's_sign": {"agree": 2, "disagree": 0}, "on_each_pair's_order": {"agree": 1, "disagree": 0}, "mean_difference": -0.35, "mean_absolute_difference_as_percent_of_the_mean_size": 13.6, "mean_absolute_difference_in_changes_between_members_as_percent_of_their_mean_size": 11.9}}}, {"quantity": "the mean of the two charges' relaxation energies, in eV", "methods_and_checks": ["DFT, in supercells of 120 to 224 sites, with the screened hybrid HSE06, r²SCAN with 1/ε∞ of exact exchange (DD-r²SCAN), the middle-range hybrid HISS and plain r²SCAN. Each has its own band edges and its own curves, along the line between the two charges' minima. A small v is a vacancy. These missed their lab check: 20 in HSE06, mostly in GaN, were too large by 0.17 eV on average (53% of their mean), as an offset and not a factor, though changes within a host were good to 28%."], "members": [{"member": "Al_As in zinc-blende AlAs", "HSE06": 0.3, "DD-r²SCAN": 0.3, "HISS": 0.32, "r²SCAN": 0.25}, {"member": "Al_N in wurtzite AlN", "HSE06": 0.68, "DD-r²SCAN": 0.71, "HISS": 0.72, "r²SCAN": 0.67}], "agreement": {"margin": 0.03, "all methods": {"on_each_member's_sign": {"agree": 2, "disagree": 0}, "on_each_pair's_order": {"agree": 1, "disagree": 0}}, "DD-r²SCAN against HSE06": {"on_each_member's_sign": {"agree": 2, "disagree": 0}, "on_each_pair's_order": {"agree": 1, "disagree": 0}, "mean_difference": 0.015, "mean_absolute_difference_as_percent_of_the_mean_size": 3.1, "mean_absolute_difference_in_changes_between_members_as_percent_of_their_mean_size": 7.9}, "HISS against HSE06": {"on_each_member's_sign": {"agree": 2, "disagree": 0}, "on_each_pair's_order": {"agree": 1, "disagree": 0}, "mean_difference": 0.03, "mean_absolute_difference_as_percent_of_the_mean_size": 6.1, "mean_absolute_difference_in_changes_between_members_as_percent_of_their_mean_size": 5.3}, "r²SCAN against HSE06": {"on_each_member's_sign": {"agree": 2, "disagree": 0}, "on_each_pair's_order": {"agree": 1, "disagree": 0}, "mean_difference": -0.03, "mean_absolute_difference_as_percent_of_the_mean_size": 6.1, "mean_absolute_difference_in_changes_between_members_as_percent_of_their_mean_size": 10.5}}}, {"quantity": "the classical barrier to capturing an electron, in eV, where the level is in the gap and the curves give one under 2.5", "methods_and_checks": ["DFT, in supercells of 120 to 224 sites, with the screened hybrid HSE06, r²SCAN with 1/ε∞ of exact exchange (DD-r²SCAN), the middle-range hybrid HISS and plain r²SCAN. Each has its own band edges and its own curves, along the line between the two charges' minima. A small v is a vacancy. These missed their lab check: half of 16 in HSE06 were 0.12 to 2.3 eV where the measured activation energy is under 0.09, so a high one doesn't show that the real capture is slow."], "members": [{"member": "Al_As in zinc-blende AlAs", "note": "HSE06's, DD-r²SCAN's, HISS's and r²SCAN's rest on an extended curve."}, {"member": "Al_N in wurtzite AlN", "note": "HSE06's, DD-r²SCAN's, HISS's and r²SCAN's rest on an extended curve."}]}]}